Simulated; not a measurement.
{"formula": "Sr3Ni2Zn9", "space_group": "Immm", "property": "plasma frequency and Fermi velocity", "method": {"name": "r²SCAN", "program": "The DFT code and BoltzTraP2 26.3.1", "known_error": "In our tests on 28 metals, its plasma frequencies missed the measured ones by 13% in the median and were mostly too high, most of all in the magnets Fe and FeSn, at 1.7 and 2.6 times the measured."}, "notes": ["BoltzTraP2 interpolated the bands from 901 irreducible k-points. The sums over the Fermi surface are at 300 K, without spin–orbit coupling. The plasma frequency is Drude's, unscreened. All electrons are taken to have one mean free path λ, which isn't calculated. Correlations that make electrons heavier are left out."], "structure": {"cell": {"a": 4.273, "b": 10.086, "c": 12.589}, "sites": [["Sr", "2a", 0, 0, 0], ["Sr", "4i", 0, 0, 0.3024], ["Ni", "4h", 0, 0.199, 0.5], ["Zn", "2d", 0.5, 0, 0.5], ["Zn", "8l", 0, 0.2885, 0.1076], ["Zn", "8l", 0, 0.3203, 0.3289]], "relaxed_in": "r²SCAN", "starting_structure": "a calculated one from the Alexandria database"}, "values": {"plasma_frequency_eV": 3.98, "rms_fermi_velocity_1e5_m_per_s": 4.9, "resistivity_times_mean_free_path_1e-16_ohm_m2": 16.9, "lowest_plasma_frequency_eV": 3.37, "highest_plasma_frequency_eV": 4.37, "resistivity_times_mean_free_path_along_best_axis_1e-16_ohm_m2": 13.7, "resistivity_times_mean_free_path_along_worst_axis_1e-16_ohm_m2": 22.1}, "ground_state": {"method": "r²SCAN", "program": "dft", "energy_above_hull_meV_per_atom": 69, "magnetic_order": "none"}, "notes_on_the_results": {"notes": ["The plasma frequency is 4.37 eV along a, 4.14 along c and 3.37 along b, with a root mean square of 3.98. On their own k-mesh, these sums have 0.49 states per eV and atom at the Fermi level.", "The resistivity times λ is 13.7 × 10⁻¹⁶ Ω m² along a, 17.0 along c and 22.1 along b, with a harmonic mean of 16.9."]}, "run_times": {"this_property": ["r²SCAN single point with band energies, 7 runs (14 atoms, 160 k-points): from 10 s (bands at 54 k-points) to 56 s (bands at 901 k-points) on 16 vCPUs, summing to 3.1 min.", "BoltzTraP2, band interpolation and Boltzmann transport, 4 runs (14 atoms, 8 bands): from 3 s (54 irreducible k-points) to 8 s (901 irreducible k-points) on 4 vCPUs (AMD EPYC), summing to 20 s.", "Together these used 51 vCPU-minutes."]}}